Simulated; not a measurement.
{"formula": "NaLiMnCl4", "space_group": "Imma", "property": "electric field gradients and quadrupole couplings", "method": {"name": "r²SCAN+U (U = 1.7 eV on Mn)", "program": "dft", "known_error": "In our tests on 74 crystals, none a known magnet or with a U, 83 quadrupole couplings lay typically 10% from the measured ones, but small ones can be far off, and in four salts with nearly degenerate d orbitals Fe's Mössbauer splittings were mostly 1.6 to 3 times too large."}, "notes": ["The gradients are for atoms at rest. Vzz is the tensor's principal value of largest size. A coupling is the size of eQVzz/h, for the isotope's tabulated quadrupole moment Q (Stone, IAEA, INDC(NDS)-0833, 2021). A site's number counts its element's sites in the structure's order.", "The gradients are those of the magnetic state, whose order, uneven filling of the orbitals or slight distortion can give a site a gradient or an asymmetry that the structure's symmetry forbids. Where it makes a site's atoms differ, the largest is given. An NQR line leaves out the hyperfine field of that order, which would split it.", "The remaining notes are on the crystal's structure and ground state.", "In our tests on five chlorides and bromides, the gap in r²SCAN with a U was up to 1.5 eV too narrow.", "r²SCAN+U can choose the wrong magnetic order, or give one to a crystal that really has none."], "values": {"sites": {"Na": {"Vzz_1e21_V_per_m2": 0.34, "asymmetry": 0.49, "isotope": "23Na", "quadrupole_coupling_size_MHz": 0.855, "highest_NQR_line_MHz": 0.445}, "Li": {"Vzz_1e21_V_per_m2": 0.028, "asymmetry": 0.18, "isotope": "7Li", "quadrupole_coupling_size_MHz": 0.027, "highest_NQR_line_MHz": 0.014}, "Mn": {"Vzz_1e21_V_per_m2": -2.79, "asymmetry": 0.22, "isotope": "55Mn", "quadrupole_coupling_size_MHz": 22.2, "highest_NQR_line_MHz": 6.61}, "Cl1": {"Vzz_1e21_V_per_m2": 6.41, "asymmetry": 0.4, "Vzz_axis": "at 40° to its shortest bond (to Li)", "isotope": "35Cl", "quadrupole_coupling_size_MHz": 12.7, "highest_NQR_line_MHz": 6.5}, "Cl2": {"Vzz_1e21_V_per_m2": -5.79, "asymmetry": 0.16, "Vzz_axis": "at 69° to its shortest bond (to Li)", "isotope": "35Cl", "quadrupole_coupling_size_MHz": 11.4, "highest_NQR_line_MHz": 5.75}}}, "structure": {"cell": {"a": 7.601, "b": 7.638, "c": 10.832}, "sites": [["Na", "4c", 0.25, 0.25, 0.25], ["Li", "4e", 0, 0.25, 0.6396], ["Mn", "4a", 0, 0, 0], ["Cl", "8h", 0, 0.0007, 0.7689], ["Cl", "8i", 0.2338, 0.25, 0.9963]], "relaxed_in": "r²SCAN+U (U = 1.7 eV on Mn)", "starting_structure": "a calculated one from the Alexandria database"}, "ground_state": {"method": "r²SCAN+U", "program": "dft", "energy_above_hull_meV_per_atom": 15, "magnetic_order": "antiferromagnetic"}, "notes_on_the_results": {"notes": ["By Löwdin's projections, Cl1's p orbital along the axis of Vzz holds 1.86 electrons, and the two across it 1.94 each on average; Cl2's p orbital along the axis of Vzz holds 1.94 electrons, and the two across it 1.88 each on average. These counts move charge from anions to cations, so they compare only between sites with like neighbours, and to about 0.03 electron. In our tests an imbalance of under 0.2 electron followed the gradient poorly."]}, "run_times": {"this_property": ["r²SCAN+U single point with electric field gradients (28 atoms, 64 k-points, spin-polarised): 21 s on 16 vCPUs (Intel Xeon).", "r²SCAN+U single point (28 atoms, 64 k-points, spin-polarised): 37 s on 16 vCPUs (Intel Xeon).", "Together these used 15 vCPU-minutes."]}}